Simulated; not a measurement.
{"formula": "Pd5SbSe", "space_group": "P4/mmm", "property": "electric field gradients and quadrupole couplings", "method": {"name": "r²SCAN", "program": "dft", "known_error": "In our tests on 74 crystals, 83 quadrupole couplings of various elements lay typically 10% from the measured ones, and within 25% four times in five, though small ones can be far off."}, "notes": ["The gradients are for atoms at rest. Vzz is the tensor's principal value of largest size. A coupling is the size of eQVzz/h, for the isotope's tabulated quadrupole moment Q (Stone, IAEA, INDC(NDS)-0833, 2021). A site's number counts its element's sites in the structure's order.", "Spin–orbit coupling is left out, which can move the gradients at and beside Sb. In our tests it moved some heavy elements' by next to nothing, and Bi's in Bi₂Se₃ by over half."], "caution": "Some of these results are doubtful; see the notes after them.", "structure": {"cell": {"a": 4.146, "c": 6.866}, "sites": [["Pd", "1a", 0, 0, 0], ["Pd", "4i", 0, 0.5, 0.277], ["Sb", "1c", 0.5, 0.5, 0], ["Se", "1b", 0, 0, 0.5]], "relaxed_in": "r²SCAN", "starting_structure": "a calculated one from the Alexandria database"}, "values": {"sites": {"Pd1": {"Vzz_1e21_V_per_m2": null}, "Pd2": {"Vzz_1e21_V_per_m2": null}, "Sb": {"Vzz_1e21_V_per_m2": -2.26, "asymmetry": 0.0, "Vzz_axis": "along c", "isotope": "121Sb", "quadrupole_coupling_size_MHz": 29.7, "highest_NQR_line_MHz": 8.91}, "Se": {"Vzz_1e21_V_per_m2": 9.02, "asymmetry": 0.0}}}, "ground_state": {"method": "r²SCAN", "program": "dft", "energy_above_hull_meV_per_atom": 79, "magnetic_order": "none"}, "notes_on_the_results": {"notes": ["In 10²¹ V/m², Vzz comes out as −1.22 (asymmetry 0.00) at Pd1 and +2.38 (asymmetry 0.89) at Pd2. That isn't given as a value, since it's what is left of large parts that cancel, on which our codes have disagreed.", "By Löwdin's projections, Sb's p orbital along the axis of Vzz holds 1.10 electrons, and the two across it 1.07 each on average. These counts move charge from anions to cations, so they compare only between sites with like neighbours, and to about 0.03 electron. In our tests an imbalance of under 0.2 electron followed the gradient poorly.", "At Se, a coarser mesh of k-points may change the gradient by up to a quarter, or by 0.04 × 10²¹ V/m² where it is small.", "Where the asymmetry is near 1, Vzz's sign and axis say little."]}, "run_times": {"this_property": ["r²SCAN single point with electric field gradients (7 atoms, 3,200 k-points): 16 s on 16 vCPUs (AMD EPYC).", "r²SCAN single point with electric field gradients (7 atoms, 1,536 k-points): 22 s on 4 vCPUs (AMD EPYC).", "r²SCAN single point (7 atoms, 720 k-points): 14 s on 4 vCPUs (AMD EPYC).", "Together these used 6.7 vCPU-minutes."]}}